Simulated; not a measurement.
{"formula": "TaRu2Be", "space_group": "Fm-3m", "property": "plasma frequency and Fermi velocity", "method": {"name": "r²SCAN", "program": "The DFT code and BoltzTraP2 26.3.1", "known_error": "In our tests on 28 metals, its plasma frequencies missed the measured ones by 13% in the median and were mostly too high, most of all in the magnets Fe and FeSn, at 1.7 and 2.6 times the measured."}, "notes": ["BoltzTraP2 interpolated the bands from 145 irreducible k-points. The sums over the Fermi surface are at 300 K, without spin–orbit coupling. The plasma frequency is Drude's, unscreened. All electrons are taken to have one mean free path λ, which isn't calculated. Correlations that make electrons heavier are left out."], "structure": {"cell": {"a": 6.004}, "sites": [["Ta", "4a", 0, 0, 0], ["Ru", "8c", 0.25, 0.25, 0.25], ["Be", "4b", 0.5, 0.5, 0.5]], "relaxed_in": "r²SCAN", "starting_structure": "a calculated one from the Materials Project"}, "values": {"plasma_frequency_eV": 5.19, "rms_fermi_velocity_1e5_m_per_s": 4.19, "resistivity_times_mean_free_path_1e-16_ohm_m2": 8.16}, "ground_state": {"method": "r²SCAN", "program": "dft", "energy_above_hull_meV_per_atom": 64, "magnetic_order": "none"}, "notes_on_the_results": {"notes": ["On their own k-mesh, these sums have 0.79 states per eV and atom at the Fermi level.", "The remaining notes are on the crystal's structure and ground state.", "Another structure of this formula, one from OQMD in space group P4/mmm, lies 28 meV per atom below the crystal."]}, "run_times": {"this_property": ["r²SCAN single point with band energies, 3 runs (4 atoms, 9×9×9 k-mesh): from 5 s (bands at 56 k-points) to 7 s (bands at 320 k-points) on 4 vCPUs (Intel Xeon), summing to 19 s.", "BoltzTraP2, band interpolation and Boltzmann transport, 2 runs (4 atoms, 3 bands): 7 s (56 irreducible k-points) and 7 s (145 irreducible k-points) on 4 vCPUs (Intel Xeon).", "Together these used 2.2 vCPU-minutes."]}}